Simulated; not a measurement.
{"formula": "TlMn(CO3)2", "space_group": "P-1", "property": "refractive index and optical absorption", "method": {"name": "r²SCAN+U by independent particles, moved to HSE06's gap, without excitons, local fields, phonons or spin–orbit coupling", "program": "dft", "known_error": "We have no test on magnets, and in our tests on 54 other crystals with direct gaps over 1.2 eV, it missed the refractive index measured below the gap by 3% on average."}, "notes": ["In a magnet one shift for all transitions is crude, and those within an ion's own shell, which colour many such crystals, are missing. If p, d or f levels of Tl form a band edge, spin–orbit coupling mixes them, which can brighten a weak or forbidden transition, though not one that parity forbids, and can shrink the spread between polarisations.", "The onsets share the error of HSE06's gap. In our tests on 44 magnetic insulators of 3d metals, HSE06 missed the measured gap, mostly an edge of absorption, by 0.7 eV on average, and was usually too wide.", "The remaining notes are on the crystal's structure and ground state.", "In our tests on oxides, the gap in r²SCAN with a U missed measured ones by 0.5 eV on average, and was about as often too wide as too narrow.", "r²SCAN+U can choose the wrong magnetic order, or give one to a crystal that really has none."], "structure": {"cell": {"a": 4.693, "b": 4.89, "c": 6.915, "alpha": 91.93, "beta": 107.8, "gamma": 118.15}, "sites": [["Tl", "1a", 0, 0, 0], ["Mn", "1g", 0, 0.5, 0.5], ["C", "2i", 0.451, 0.2393, 0.6756], ["O", "2i", 0.2051, 0.2912, 0.6792], ["O", "2i", 0.2677, 0.5231, 0.3297], ["O", "2i", 0.4211, 0.9726, 0.6941]], "relaxed_in": "r²SCAN+U (U = 1.7 eV on Mn)", "starting_structure": "a guess, made by putting other elements into another crystal's structure, and relaxing or resizing it with learned potentials"}, "values": {"refractive_index_at_long_wavelengths": 1.92, "electronic_permittivity": 3.69, "refractive_index_at_589_nm": 2.01, "refractive_index_at_589_nm_by_polarisation": {"at 47° from c": 1.76, "at 43° from c": 2.05, "at 28° from a": 2.19}, "birefringence_at_long_wavelengths": 0.336, "birefringence_at_589_nm": 0.423, "abbe_number": null, "onset_of_direct_absorption_at_1_per_μm_eV": 2.74, "onset_above_band_gap_eV": 0.06, "onset_of_direct_absorption_at_10_per_μm_eV": 3.28, "direct_absorption_at_589_nm_per_μm": 0, "efficiency_of_an_ideal_solar_cell_0.5_μm_thick_by_direct_absorption_percent": 6.2}, "ground_state": {"method": "r²SCAN+U", "program": "dft", "energy_above_hull_meV_per_atom": 0, "magnetic_order": "antiferromagnetic"}, "notes_on_the_results": {"notes": ["Every transition is moved up by 1.26 eV, which makes the least direct gap 2.69 eV, as in HSE06. That is also its band gap.", "The transition across r²SCAN+U's least direct gap is forbidden or nearly so: its Kane energy 2|p|²/m is under 0.01 eV. No transition at that point up to 3.0 eV higher has a mean Kane energy of 1 eV.", "Some polarisation reaches 1 per μm at 2.71 eV, and at 3.38 eV all of them do, a spread of 0.67 eV. The first polarisation lies at 34° from c and the last at 51° from b, 79° apart. In between, the strongest absorption falls back to 0.02 per μm, at 3.15 eV.", "Up to 10 eV, the mean ε₂, smoothed by 0.1 eV, has 5 peaks, of which the lowest in energy and the most prominent are 2.5 at 3.6 eV, 1.3 at 4.9 eV, 3.3 at 7.4 eV and 4.1 at 9.4 eV.", "The mean index rises by 0.0949 from 656 to 486 nm, for an Abbe number of 10.6, which doesn't count, since the crystal absorbs at or near those wavelengths.", "Sunlight (AM1.5G) offers 4.1 mA/cm² above the band gap of 2.69 eV, of which a film 500 nm thick on a mirror, with no reflection at its front, absorbs 2.8. With only the radiative loss of a perfect absorber with that gap, a film's efficiency would be 6.2%."]}, "run_times": {"this_property": ["HSE06 single point with band energies (20 atoms, 30 k-points, bands at 7 k-points, spin-polarised): 54 s on 16 vCPUs (Intel Xeon).", "r²SCAN+U single point with independent-particle optics (20 atoms, 160 k-points, 140 bands, k·p interpolation between the k-points, spin-polarised): 1.8 min on 16 vCPUs (Intel Xeon).", "r²SCAN+U single point with independent-particle optics (20 atoms, 160 k-points, 1 k-point for the optics, 36 empty bands, spin-polarised): 65 s on 16 vCPUs (Intel Xeon).", "Together these used 61 vCPU-minutes."]}}